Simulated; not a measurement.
{"formula": "AgAlCr4Se8", "space_group": "F-43m", "property": "piezoelectric response", "method": {"name": "r²SCAN, from the Berry phases and stresses of strained cells, the Born charges and the vibrations at Γ, at 0 K, with those charges from Berry phases, and with the electronic permittivity in HSE06, in its magnetic order", "program": "dft", "known_error": "In our tests of r²SCAN on three crystals like wurtzite, d₃₃ was 2 to 20% from the measured one, and a soft crystal's coefficients, or those whose electrons' and atoms' parts largely cancel, can be much further off; none of those tests was on a magnet."}, "notes": ["The coefficients are the independent ones of one domain, in Voigt's notation, with x along a and y in the plane of a and b. e is for a held strain, and d for a free crystal. Both change sign in the inverted crystal.", "The remaining notes are on the crystal's structure and ground state.", "r²SCAN can choose the wrong magnetic order, or give one to a crystal that really has none."], "caution": "The crystal's structure or ground state is in some doubt; see the notes after the results.", "structure": {"cell": {"a": 10.638}, "sites": [["Ag", "4a", 0, 0, 0], ["Al", "4c", 0.25, 0.25, 0.25], ["Cr", "16e", 0.6285, 0.6285, 0.6285], ["Se", "16e", 0.3825, 0.3825, 0.3825], ["Se", "16e", 0.8615, 0.8615, 0.8615]], "relaxed_in": "r²SCAN", "starting_structure": "a calculated one, made by putting other elements into a structure from the Materials Project or the Crystallography Open Database and relaxing it with the learned potential PET-OMat"}, "values": {"largest_longitudinal_e_C_per_m2": 0.13, "largest_longitudinal_d_pC_per_N": 1.7, "largest_shear_d_pC_per_N": 3.0, "size_of_hydrostatic_d_pC_per_N": 0.0, "largest_longitudinal_g_mV_m_per_N": 17.4, "largest_thickness_coupling_k2_percent": 0.1, "largest_shear_thickness_coupling_k2_percent": 0.3, "largest_clamped_film_e31f_C_per_m2": 0.12, "largest_harvesting_figure_GPa": 0.14, "e_C_per_m2": {"e14": -0.11}, "d_pC_per_N": {"d14": -3.0}, "elastic_constants_GPa": {"C11": 107, "C12": 60.4, "C44": 36.8}}, "ground_state": {"method": "r²SCAN", "program": "dft", "energy_above_hull_meV_per_atom": 0, "magnetic_order": "ferromagnetic"}, "notes_on_the_results": {"notes": ["Perturbation theory here doesn't take r²SCAN with spin, so the electronic permittivity, on which k² and g rest in part, is HSE06's. The DFT code puts the error of ε∞ from its k-points at 0.13, or 1.4% of its mean, which is within the 5% that we allow. In our tests HSE06's electronic permittivity was 5% below the measured one in MnO, and 7 to 25% below PBEsol+U's in four oxides.", "The longitudinal e is largest in size along [111], at −0.13 C/m². Of that, −0.08 comes from the electrons with the atoms held, and −0.05 from the atoms' shifts.", "A plate's most nearly longitudinal thickness vibration has a coupling k² of up to 0.1%, with the plate's normal along [111]. Along it, the static permittivity with the cell held is 11.2, and the stiffness against stretching is 125 GPa. A shear thickness vibration's k² is up to 0.3%, with the normal along [110]. Its motion is along (x, y, z) = (0.00, 0.00, 1.00), with an e of 0.11 C/m² in size and a stiffness at zero field of 36.8 GPa. The static permittivity along that normal is 11.2.", "In a film that its substrate holds in the plane, the transverse coefficient e₃₁,f, which is the charge on its faces for a stretch in the plane, is up to 0.12 C/m² in size, with the film's normal along (x, y, z) = (0.53, 0.53, 0.66). With that normal, e₃₁,f is +0.12 C/m² for a stretch along (x, y, z) = (0.71, −0.71, 0.00), against +0.10 for one across that. Of the +0.12, +0.08 comes from the electrons with the atoms held, and +0.04 from the atoms' shifts. The harvesting figure e₃₁,f²/ε is up to 0.14 GPa, with the normal along (x, y, z) = (0.53, 0.53, 0.66), where the film's relative permittivity is 11.2.", "In size, the largest longitudinal d is 1.7 pC/N, along [111]. The largest voltage coefficient g of a plate with electrodes on its faces, which is d over the free crystal's permittivity, both along its normal, is 17.4 mV m/N, along [111]. The largest shear coefficient of any cut is 3.0 pC/N in size, with the field along [001], and the shear in the plane normal to the field. The crystal isn't polar, so an equal pressure on all sides gives no polarisation.", "For comparison, the crystal was relaxed again and calculated wholly in PBEsol, with a U of 2.8 eV on Cr. Its volume there is 1.2% smaller. Its gap on the k-mesh is then 0.40 eV. That gives a largest longitudinal e of 0.07 C/m² and d of 1.1 pC/N. That relaxation, and any run in PBEsol with phonons or Berry phases, count in this record's times, but not in its values.", "The remaining notes are on the crystal's structure and ground state.", "Without a U, the gap in r²SCAN of a compound with moments on an open d shell can be several times too narrow."]}, "run_times": {"this_property": ["r²SCAN finite-difference Γ-point phonons with their ground state (14 atoms, 4×4×4 k-mesh, spin-polarised): 9 s on one H100 GPU.", "r²SCAN single point with Berry-phase polarisation, 7 runs (14 atoms, spin-polarised): from 27 s to 2.0 min (both of those: 5×5×5 k-mesh) on 4 vCPUs, summing to 8.9 min.", "r²SCAN single point with Berry-phase polarisation, 5 runs (14 atoms, spin-polarised): from 15 s (5×5×5 k-mesh) to 45 s (6×6×6 k-mesh) on 16 vCPUs, summing to 2.7 min.", "HSE06 single point (14 atoms, 3×3×3 k-mesh, spin-polarised): 30 s on 16 vCPUs (Intel Xeon 6975P-C).", "HSE06 DFPT permittivity and Born charges with their ground state (14 atoms, 3×3×3 k-mesh, 6×6×6 k-mesh for the field's response in a reduced basis, 2×2×2 k-mesh for the exact exchange in that response, spin-polarised): 21 min on 32 vCPUs (Intel Xeon).", "PBEsol+U single point, 9 runs (14 atoms, spin-polarised): from 7 s (16 k-points, light settings) to 38 s (5×5×5 k-mesh) on 4 vCPUs, summing to 3.5 min.", "PBEsol+U relaxation (14 atoms, 4×4×4 k-mesh, spin-polarised, 5 steps): 24 s on 4 vCPUs (AMD EPYC).", "PBEsol+U search for the lowest filling of the orbitals (14 atoms, 2×2×2 k-mesh, spin-polarised, light settings): 16 s on 4 vCPUs (Intel Xeon).", "PBEsol+U single point with band energies, 3 runs (14 atoms, 5×5×5 k-mesh, spin-polarised): from 21 s (bands at 6 k-points) to 47 s (bands at 33 k-points) on 4 vCPUs (Intel Xeon), summing to 98 s.", "PBEsol+U DFPT Γ-point phonons, permittivity and Born charges with their ground state (14 atoms, 5×5×5 k-mesh, further k-points of its own for the field's response, spin-polarised): 2.6 min on 16 vCPUs (AMD EPYC).", "PBEsol+U single point with Berry-phase polarisation (14 atoms, 6×6×6 k-mesh, spin-polarised): 33 s on 4 vCPUs (AMD EPYC).", "PBEsol+U single point with Berry-phase polarisation, 2 runs (14 atoms, 6×6×6 k-mesh, spin-polarised): 29 to 34 s each on 16 vCPUs (AMD EPYC).", "Together these used 14 vCPU-hours and 9 s of an H100."]}}